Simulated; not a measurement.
{"formula": "Ag2SeO4", "space_group": "Fddd", "property": "Bader charges", "method": {"name": "r²SCAN, with Bader's analysis of the density", "program": "our DFT code", "known_error": "In our tests on over 100 crystals, our DFT code's and VASP's mean charges of an element differed by 0.01 e in the median, and by about 0.3 e at most, in perchlorates, where our DFT code's match a calculation with all the electrons."}, "notes": ["A Bader charge is not an oxidation state: in a salt it's usually smaller, and in an alloy it also counts how the atoms share the space.", "Our own script averages the atoms' charges, and gives any maximum of the density on a bond between two like atoms of a non-metal or metalloid to those atoms.", "The remaining notes are on the crystal's structure and ground state.", "r²SCAN puts Cu's and Ag's filled d levels too high, so such a compound's gap is typically 0.8 to 1.5 eV too narrow, and can close."], "caution": "The crystal's structure or ground state is in some doubt; see the notes after the results.", "structure": {"origin_choice": 2, "cell": {"a": 5.819, "b": 11.057, "c": 12.827}, "sites": [["Ag", "16f", 0.125, 0.4271, 0.125], ["Se", "8a", 0.125, 0.125, 0.125], ["O", "32h", 0.0347, 0.2856, 0.4491]], "relaxed_in": "r²SCAN", "starting_structure": "a measured one from the Crystallography Open Database"}, "values": {"mean_charges_e": {"Ag": 0.73, "Se": 2.9, "O": -1.09}, "mean_basin_volumes_Å3": {"Ag": 19.0, "Se": 8.3, "O": 14.2}}, "ground_state": {"method": "r²SCAN", "program": "our DFT code", "energy_above_hull_meV_per_atom": 0, "magnetic_order": "none"}, "notes_on_the_results": {"notes": ["The remaining notes are on the crystal's structure and ground state.", "Its cell's b ends 6% longer than in the measured structure from which it began, which is beyond the usual error."]}, "run_times": {"this_property": ["Our DFT code, r²SCAN single point with Bader charges (14 atoms, 240 k-points): 15 s on 4 vCPUs (AMD EPYC)."]}}